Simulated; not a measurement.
{"formula": "CsSbSe2", "space_group": "P2_1/c", "property": "the band gap in LAK, TASK, mTASK or HLE17, semilocal stand-ins for a hybrid", "method": {"name": "a meta-GGA made for gaps, starting from the crystal as relaxed in r²SCAN+rVV10", "program": "VASP 6.6.1", "settings": {"functional": "TASK"}, "run_in": "TASK", "in_general": "Each meta-GGA is self-consistent on the ground state's structure and magnetic order, without spin–orbit coupling. Against measured gaps, our mean signed errors for s–p semiconductors and for insulators over 4.5 eV were: TASK +0.1 and −0.5 eV, mTASK +0.4 and +0.5, LAK −0.2 and −2.4, HLE17 −0.3 and −1.7, and r²SCAN −0.6 and −2.5. All were low for oxides with empty d shells, and TASK averaged −0.7 in oxides and fluorides. VASP gives the levels, and our own scripts find the band edges. Any check in GPAW calls Libxc through a wrapper of our own for LAK and HLE17, and makes some of its PAW files afresh.", "caveats": ["Where Na or a heavier alkali is a main cation, and any other metal is Bi or of groups 1 and 2, TASK can make a gap far too wide."]}, "notes": ["Where Na or a heavier alkali is a main cation, and any other metal is Bi or of groups 1 and 2, TASK can make a gap far too wide. TASK gives CsK₂Sb 2.9 eV, for a measured 1.2 (as quoted by Aryal et al., 2025). In our 19 such crystals to which r²SCAN gives under 3.5 eV, TASK lay 1.1 eV over HSE06 on average, though HSE06 may itself be too low."], "values": {"band_gap_in_TASK_in_eV": 2.13, "excess_of_the_least_direct_gap_over_the_band_gap_in_TASK_in_eV": 0.23}, "structure": {"cell": {"a": 7.569, "b": 10.193, "c": 7.477, "beta": 102.74}, "sites": [["Cs", "4e", 0.1655, 0.5614, 0.2881], ["Sb", "4e", 0.4096, 0.1692, 0.369], ["Se", "4e", 0.1725, 0.2477, 0.5453], ["Se", "4e", 0.3233, 0.5699, 0.7964]], "relaxed_in": "r²SCAN+rVV10", "starting_structure": "a measured one from the Crystallography Open Database"}, "notes_on_the_results": {"notes": ["Band gap in TASK, by VASP, on the structure that r²SCAN+rVV10 gave: 2.13 eV, indirect, from a point near k = (0.07, 0, 0.33) to the zone-boundary point k = (0.5, 0, 0). The least direct gap is 2.36 eV, at a point near k = (0.38, 0, 0.04). Here k is in the reciprocal axes of the conventional cell.", "Band gap in r²SCAN+rVV10 itself, by our DFT code in the ground state: 1.54 eV, indirect, from a point near k = (0.01, 0, 0.37) to the zone-boundary point k = (0.5, 0, 0)."]}, "run_times": {"this_calculation": ["VASP, TASK ground state and band-edge search (16 atoms, 16 k-points): 7.2 min on 16 vCPUs (Intel Xeon)."]}}